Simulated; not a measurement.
{"material": "amorphous SiO₂/largely crystalline HfO₂ with an oxide layer of 75% Sc and 25% Zr", "family": "dipole layers between amorphous silica and largely crystalline hafnia", "design": {"dopant": "Sc", "codopant": "Zr", "share": 25}, "added_cations_1e14_per_cm2": {"Sc": 5.44, "Zr": 1.81}, "method": "Learned potentials made this structure. NEP89 quenched the two films, and PET-MAD relaxed them, and then, with every mass set to 25 u, melted the middle of the stack at 5000 K, held it at 3200 K for 4.5 ps, cooled it to 1400 K in 9 ps and then to 100 K, and relaxed it. r²SCAN at 500 eV (PAW, Γ point, dipole correction) then relaxed it for up to 12 steps, towards 0.12 eV/Å. Atoms tagged 0 stayed where the potentials put them, and those tagged 2 moved as one body. The undoped stacks' and crystalline oxides' values were calculated beforehand in the DFT code, with the same PAW files. A threshold shift is the vacuum step of a blank, which is the same stack with a layer of HfO₂, less this stack's.", "check_against_measurements": "This method missed its check: for six elements, differences between mean shifts were 0.32 V off, where 0.25 was allowed and predicting no change gives 0.44. That supports a large change's direction, and not its size. The other quantities are unchecked. Measured with Sc alone, in other stacks: −0.05 V for a whole film of its oxide, with fixed charge taken out (Adachi et al., ECS Transactions 11(4), 157, 2007). No measured shift was compared for Zr.", "limits": "There is no silicon channel, gate metal or fixed charge, and the layer was put at the interface by hand. The potentials have no explicit long-range electrostatics. PET-MAD's energies favour large dipoles more than r²SCAN's do, so it probably exaggerates differences between layers. The slab's free faces can set its gap. The melt's height is fixed by an assumed volume for each oxide, which the added thickness mostly repeats.", "note": "This is one small glass. Its step scatters from glass to glass by 0.6 to 1.2 V, depending on the layer, so only the mean of many is a prediction. A state's shares are as the DFT code divides it among the atoms, and another division would give other shares.", "zero_of_the_shifts": "The blank only adds HfO₂ to HfO₂, which should shift nothing, yet its vacuum step lies 0.26 ± 0.05 V from that of the stack with no layer, for an unknown cause. So the zero of these shifts is unsure by about that much, and those from the blank were mostly more negative than the measured ones. This layer's mean shift is negative from the blank and positive from the stack with no layer, so the calculation doesn't show which way it moves a threshold.", "threshold_shift_of_all_cells_V": {"mean": -0.124, "standard_error": 0.065, "cells": 127, "mean_from_the_stack_with_no_layer": 0.14}, "r2SCAN": {"vacuum_step_hafnia_less_silica_eV": -1.577, "slab_gap_eV": 4.057, "highest_filled_state_shares": {"O": 0.95, "Si": 0.01, "Hf": 0.02, "Sc": 0.02, "Zr": 0.0}, "lowest_empty_state_shares": {"O": 0.39, "Si": 0.0, "Hf": 0.6, "Sc": 0.01, "Zr": 0.0}, "threshold_shift_V": 0.611, "largest_force_left_eV_per_angstrom": 0.105, "dopants": {"Sc": {"effective_coordination_number": 5.22, "oxygen_bond_angstrom": 2.099, "share_of_its_oxygens_on_Si": 0.35, "share_of_its_oxygens_on_Hf": 0.73}, "Zr": {"effective_coordination_number": 5.63, "oxygen_bond_angstrom": 2.115, "share_of_its_oxygens_on_Si": 0.33, "share_of_its_oxygens_on_Hf": 0.75}}, "Si_O_Si_bridges": 41, "oxygens_on_one_Si": 14, "O_O_bonds": 0}, "HSE06_on_that_structure": {"vacuum_step_hafnia_less_silica_eV": -1.706, "slab_gap_eV": 5.098}, "structure_from_the_learned_potentials": {"cell_angstrom": [10.5, 10.5, 29.0], "elements": "O Si Si Si O O O Si O O O O O O O Si O O Si Si O O Si O O Si O O Si O Si O Si O Si O O O Si O O O O O Si Si O O O Si O O O O Si O O Si O O O O O Si O Si O Si Si Si O O O O Hf O O O Hf Hf O Hf O Hf Hf O O Hf O O O O Hf O O O O Hf Hf O O O Hf O O Hf O O O O Hf O Hf Hf O O Hf Hf Hf O O O O O O O O O Hf O O Hf Hf Hf Hf O O O O Hf O O O O O Sc O Sc Zr Sc O O Sc O O O Sc O O O O Sc O Zr O", "tags": "000101011001010100111011011100010111100000010000100101010111101011000101121212111112222212121112122222221121222112121211212212111121221211222111111111111111111111111", "positions_angstrom": [[7.743, 0.365, 5.676], [9.655, 6.299, 8.295], [7.18, 1.645, 6.551], [8.274, 7.16, 10.925], [1.966, 5.513, 5.878], [2.671, 3.816, 9.859], [10.245, 7.582, 7.51], [2.229, 9.3, 10.473], [1.558, 0.208, 10.982], [6.762, 8.245, 5.481], [7.498, 1.3, 8.129], [9.621, 0.401, 10.276], [8.402, 5.485, 7.644], [1.802, 2.72, 17.794], [0.429, 5.288, 8.216], [8.992, 1.77, 13.614], [3.124, 0.401, 6.902], [3.268, 7.054, 7.64], [1.417, 6.779, 12.047], [1.555, 3.876, 11.037], [7.187, 6.041, 14.418], [9.973, 4.476, 5.924], [5.686, 6.007, 10.93], [6.744, 7.178, 10.458], [5.882, 6.712, 7.469], [1.92, 9.508, 15.163], [8.727, 8.607, 11.619], [7.204, 10.181, 10.268], [1.796, 0.036, 7.772], [5.55, 1.588, 6.352], [4.544, 6.226, 8.227], [1.412, 7.969, 10.935], [3.195, 3.532, 8.319], [9.287, 6.791, 9.758], [1.222, 3.099, 13.957], [0.107, 1.928, 13.688], [3.317, 5.391, 15.296], [1.057, 1.199, 8.667], [6.973, 10.341, 8.678], [4.412, 6.795, 5.342], [4.245, 4.676, 7.844], [9.366, 8.758, 5.49], [4.045, 2.17, 8.427], [6.379, 4.537, 11.033], [7.913, 9.271, 6.07], [8.308, 4.665, 6.247], [7.144, 5.593, 5.443], [2.264, 9.379, 8.818], [1.052, 5.414, 11.216], [2.872, 6.86, 6.062], [5.365, 10.351, 8.32], [4.522, 6.276, 9.841], [7.734, 9.245, 7.719], [3.61, 9.234, 11.344], [6.051, 6.814, 5.857], [0.43, 2.726, 10.68], [7.751, 3.126, 6.221], [8.52, 10.215, 11.232], [8.464, 1.338, 15.157], [4.556, 8.814, 13.9], [1.99, 3.465, 12.561], [1.903, 3.441, 7.307], [8.372, 6.103, 12.148], [0.908, 4.65, 6.784], [9.442, 6.492, 15.601], [3.634, 9.761, 12.901], [0.64, 10.018, 6.801], [0.274, 8.526, 6.31], [4.538, 0.976, 7.469], [0.536, 1.184, 10.187], [1.712, 7.989, 5.672], [8.502, 0.578, 12.599], [6.36, 5.673, 17.978], [2.205, 5.878, 21.837], [5.229, 2.025, 19.472], [10.178, 2.383, 21.63], [1.238, 5.553, 17.131], [2.206, 9.379, 21.84], [0.504, 2.571, 19.137], [5.054, 5.941, 19.496], [0.69, 0.714, 20.021], [9.174, 6.347, 19.894], [2.104, 9.659, 13.542], [3.672, 9.378, 23.237], [6.336, 0.635, 22.135], [7.451, 2.386, 21.838], [4.924, 5.884, 21.653], [6.336, 7.633, 22.136], [3.655, 0.895, 19.538], [4.967, 0.632, 23.61], [2.389, 2.631, 14.972], [7.782, 4.135, 23.654], [1.929, 5.919, 18.944], [5.909, 4.023, 19.947], [0.388, 9.84, 15.608], [7.449, 9.384, 21.84], [9.532, 3.158, 17.96], [3.672, 2.377, 23.237], [8.928, 2.383, 23.218], [10.221, 7.633, 23.585], [7.78, 0.636, 23.653], [10.177, 5.882, 21.63], [3.67, 5.878, 23.235], [4.923, 9.383, 21.654], [0.587, 7.297, 19.858], [7.658, 4.044, 18.483], [2.524, 7.627, 23.653], [7.511, 8.65, 17.064], [2.524, 4.128, 23.653], [4.967, 7.629, 23.61], [1.092, 0.628, 22.118], [0.312, 7.055, 13.239], [3.582, 9.399, 19.49], [1.092, 4.128, 22.115], [1.852, 9.244, 18.645], [2.523, 0.628, 23.658], [6.62, 2.474, 15.948], [8.928, 5.882, 23.218], [8.965, 9.999, 16.044], [1.056, 4.366, 19.959], [10.222, 4.13, 23.586], [8.703, 8.27, 19.665], [10.219, 0.633, 23.586], [4.967, 4.132, 23.611], [5.809, 3.171, 14.19], [4.924, 2.385, 21.654], [7.78, 4.157, 16.306], [5.318, 6.126, 12.508], [4.935, 9.341, 16.011], [6.187, 7.597, 20.003], [2.206, 2.377, 21.839], [8.906, 7.176, 13.818], [1.091, 7.629, 22.115], [8.927, 9.382, 23.218], [0.0, 9.433, 19.381], [7.45, 5.883, 21.838], [8.544, 4.454, 20.152], [5.884, 0.527, 15.62], [7.782, 7.632, 23.652], [6.336, 4.134, 22.136], [10.177, 9.383, 21.63], [6.378, 0.524, 20.009], [9.341, 10.289, 18.029], [5.45, 7.374, 15.897], [0.501, 4.36, 14.721], [4.113, 1.683, 14.701], [8.314, 8.86, 14.56], [1.57, 6.278, 14.997], [7.306, 6.641, 16.428], [7.036, 9.204, 19.017], [8.923, 5.848, 17.986], [2.351, 8.012, 15.624], [4.391, 6.734, 14.171], [2.671, 6.624, 13.049], [8.364, 3.185, 13.205], [4.968, 9.325, 18.07], [9.9, 4.656, 16.488], [3.595, 4.855, 18.54], [3.434, 7.23, 19.569], [6.727, 2.28, 18.034], [4.152, 0.766, 13.011], [3.027, 3.875, 16.664], [3.187, 10.43, 15.759], [6.864, 4.492, 13.014], [4.678, 2.774, 16.528]]}, "structure_after_r2SCAN": {"cell_angstrom": [10.5, 10.5, 29.0], "elements": "O Si Si Si O O O Si O O O O O O O Si O O Si Si O O Si O O Si O O Si O Si O Si O Si O O O Si O O O O O Si Si O O O Si O O O O Si O O Si O O O O O Si O Si O Si Si Si O O O O Hf O O O Hf Hf O Hf O Hf Hf O O Hf O O O O Hf O O O O Hf Hf O O O Hf O O Hf O O O O Hf O Hf Hf O O Hf Hf Hf O O O O O O O O O Hf O O Hf Hf Hf Hf O O O O Hf O O O O O Sc O Sc Zr Sc O O Sc O O O Sc O O O O Sc O Zr O", "tags": "000101011001010100111011011100010111100000010000100101010111101011000101121212111112222212121112122222221121222112121211212212111121221211222111111111111111111111111", "positions_angstrom": [[7.743, 0.365, 5.676], [9.655, 6.299, 8.295], [7.18, 1.645, 6.551], [8.279, 7.207, 10.872], [1.966, 5.513, 5.878], [2.688, 3.818, 9.846], [10.245, 7.582, 7.51], [2.266, 9.319, 10.458], [1.582, 0.214, 10.982], [6.762, 8.245, 5.481], [7.498, 1.3, 8.129], [9.648, 0.384, 10.246], [8.402, 5.485, 7.644], [1.893, 2.887, 17.716], [0.429, 5.288, 8.216], [9.088, 1.848, 13.536], [3.124, 0.401, 6.902], [3.268, 7.054, 7.64], [1.484, 6.773, 11.966], [1.571, 3.873, 11.009], [7.304, 6.14, 14.316], [9.973, 4.476, 5.924], [5.711, 6.048, 10.889], [6.757, 7.224, 10.398], [5.882, 6.712, 7.469], [2.08, 9.56, 15.101], [8.732, 8.639, 11.605], [7.208, 10.206, 10.269], [1.796, 0.036, 7.772], [5.55, 1.588, 6.352], [4.544, 6.226, 8.227], [1.473, 7.97, 10.877], [3.195, 3.532, 8.319], [9.315, 6.853, 9.734], [1.333, 3.107, 13.902], [0.207, 1.95, 13.603], [3.396, 5.441, 15.201], [1.057, 1.199, 8.667], [6.973, 10.341, 8.678], [4.412, 6.795, 5.342], [4.245, 4.676, 7.844], [9.366, 8.758, 5.49], [4.045, 2.17, 8.427], [6.414, 4.584, 10.974], [7.913, 9.271, 6.07], [8.308, 4.665, 6.247], [7.144, 5.593, 5.443], [2.264, 9.379, 8.818], [1.064, 5.407, 11.171], [2.872, 6.86, 6.062], [5.365, 10.351, 8.32], [4.514, 6.304, 9.839], [7.734, 9.245, 7.719], [3.676, 9.28, 11.273], [6.051, 6.814, 5.857], [0.44, 2.723, 10.677], [7.751, 3.126, 6.221], [8.535, 10.252, 11.214], [8.6, 1.446, 15.09], [4.695, 8.892, 13.787], [2.082, 3.474, 12.502], [1.903, 3.441, 7.307], [8.429, 6.129, 12.062], [0.908, 4.65, 6.784], [9.578, 6.589, 15.461], [3.743, 9.832, 12.816], [0.64, 10.018, 6.801], [0.274, 8.526, 6.31], [4.538, 0.976, 7.469], [0.555, 1.181, 10.186], [1.712, 7.989, 5.672], [8.552, 0.646, 12.559], [6.477, 5.838, 17.829], [2.339, 6.105, 21.651], [5.315, 2.233, 19.271], [10.312, 2.61, 21.445], [1.316, 5.691, 16.986], [2.34, 9.606, 21.654], [0.586, 2.772, 19.039], [5.172, 6.149, 19.322], [0.792, 0.902, 19.852], [9.31, 6.54, 19.715], [2.227, 9.714, 13.478], [3.806, 9.604, 23.052], [6.47, 0.862, 21.95], [7.585, 2.613, 21.652], [5.058, 6.111, 21.468], [6.47, 7.859, 21.95], [3.764, 1.085, 19.42], [5.101, 0.858, 23.424], [2.502, 2.646, 14.912], [7.916, 4.362, 23.468], [2.054, 6.115, 18.756], [6.031, 4.225, 19.777], [0.553, 9.913, 15.562], [7.583, 9.611, 21.655], [9.634, 3.32, 17.837], [3.806, 2.604, 23.052], [9.062, 2.61, 23.032], [10.355, 7.86, 23.399], [7.914, 0.862, 23.467], [10.311, 6.109, 21.445], [3.805, 6.105, 23.05], [5.057, 9.61, 21.468], [0.723, 7.505, 19.663], [7.77, 4.218, 18.362], [2.658, 7.854, 23.468], [7.587, 8.816, 16.898], [2.658, 4.355, 23.468], [5.101, 7.856, 23.425], [1.226, 0.855, 21.933], [0.395, 7.078, 13.153], [3.706, 9.6, 19.322], [1.226, 4.355, 21.93], [1.98, 9.46, 18.468], [2.657, 0.854, 23.473], [6.752, 2.586, 15.856], [9.062, 6.109, 23.032], [9.115, 10.109, 15.92], [1.164, 4.598, 19.794], [10.356, 4.356, 23.4], [8.828, 8.45, 19.517], [10.353, 0.859, 23.4], [5.101, 4.358, 23.426], [5.871, 3.285, 14.142], [5.058, 2.612, 21.469], [7.889, 4.298, 16.175], [5.403, 6.183, 12.474], [5.162, 9.442, 15.871], [6.31, 7.81, 19.821], [2.34, 2.603, 21.654], [8.991, 7.262, 13.692], [1.225, 7.856, 21.93], [9.062, 9.609, 23.032], [0.131, 9.624, 19.214], [7.585, 6.11, 21.653], [8.67, 4.649, 20.017], [6.039, 0.664, 15.449], [7.916, 7.859, 23.467], [6.47, 4.36, 21.951], [10.311, 9.609, 21.445], [6.481, 0.745, 19.837], [9.395, 10.437, 17.902], [5.56, 7.458, 15.79], [0.61, 4.378, 14.638], [4.26, 1.762, 14.601], [8.454, 8.952, 14.462], [1.632, 6.331, 14.885], [7.441, 6.768, 16.291], [7.175, 9.427, 18.85], [9.018, 6.01, 17.83], [2.48, 8.039, 15.502], [4.436, 6.819, 14.114], [2.752, 6.622, 12.94], [8.459, 3.261, 13.138], [5.111, 9.528, 17.92], [9.996, 4.749, 16.356], [3.71, 5.03, 18.398], [3.558, 7.433, 19.372], [6.899, 2.433, 17.91], [4.246, 0.844, 12.913], [3.156, 3.954, 16.576], [3.37, 10.461, 15.67], [6.946, 4.568, 12.936], [4.796, 2.822, 16.526]]}, "run_times": ["melt and quench of 2 cells with the learned potential PET-MAD, 64 runs (165 atoms): 1,986 to 4,777 s each on 4 vCPUs (AMD EPYC, Intel Xeon).", "r²SCAN relaxation, 128 runs (165 atoms): 116 to 967 s each on 16 vCPUs (AMD EPYC, Intel Xeon).", "HSE06 single point, 4 runs (165 atoms): 430 to 681 s each on 16 vCPUs (AMD EPYC)."]}